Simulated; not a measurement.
{"series": "A free film of HfO2 with faces that come from the fluorite cube's {111}, 2 layers of cations thick, with its lattice free, bare", "what_changes": "the phase and its face", "about": "These values are gathered from the members' own records, and the series may have further members that aren't given here. A pair of members is compared in the methods that have both. The methods disagree on it if two put it in opposite orders, each by more than any stated margin, and it's otherwise too close to tell if one is within that margin. Signs are counted likewise. A percentage is null where the mean size is within the margin. Agreement between methods doesn't show that they're right.", "quantities": [{"quantity": "the film's energy over the compound's usual crystal, in meV per cation", "methods_and_checks": ["Single points, in VASP unless another code is named, on r²SCAN+rVV10 structures that the learned potential PET-MAD searched, at 0 K with static nuclei. One-shot HSE06 is HSE06's energy and levels on r²SCAN+rVV10's orbitals, without self-consistency. r²SCAN+rVV10's bare surface energies, as means over Wulff shapes, against 17 measured on oxides, nearly all by calorimetry on powders: 28% off on average (our mark is 25%), and 7 are too large in size; the changes between them are 79% off (mark 50%), and 37 of 49 go the right way. This missed our marks. The measurements disagree too: monoclinic ZrO2 has 3.45 J/m² by its heat of solution (Radha et al., 2009), and 1.93 by that of adsorbing water (Drazin and Castro, 2015). r²SCAN+rVV10's shifts of the outer atoms, against 18 from diffraction on TiO2, Al2O3, MgO and ZnO: 64% off on average (our mark is 40%), and 12 are too large in size; 16 of 18 have the right sign. This missed our marks. A search with twice the effort, from another seed, found a lower form, by over 0.02 J/m², in 0 of 40 bare films that keep their phase. The largest gain was 0.00 J/m², or 0% of their mean surface energy. The records give the forms so found, but a film with no such start may have missed as much."], "members": [{"member": "monoclinic (P2₁/c), (-111)", "r²SCAN+rVV10": 933.8, "r²SCAN": 791.7, "PBEsol": 732.7, "LDA": 850.5, "one-shot HSE06": 698.3, "HSE06": 696.2}, {"member": "monoclinic (P2₁/c), (111)", "note": "It has left its phase, as it was cut.", "r²SCAN+rVV10": 877.7, "r²SCAN": 761.1, "PBEsol": 696.2, "LDA": 779.8, "one-shot HSE06": 682.8, "HSE06": 682.0}, {"member": "polar orthorhombic (Pca2₁), (111)", "note": "It has left its phase, as it was cut.", "r²SCAN+rVV10": 862.9, "r²SCAN": 745.2, "PBEsol": 681.5, "LDA": 772.7, "one-shot HSE06": 669.1, "HSE06": 668.4}, {"member": "tetragonal (P4₂/nmc), (101)", "note": "It has left its phase, as it was cut.", "r²SCAN+rVV10": 877.9, "r²SCAN": 761.3, "PBEsol": 696.4, "LDA": 780.2, "one-shot HSE06": 682.7, "HSE06": 681.9}], "agreement": {"margin": 8.0, "all methods": {"on_each_member's_sign": {"agree": 4, "disagree": 0}, "on_each_pair's_order": {"agree": 3, "disagree": 0, "too_close_to_tell": 3}}, "r²SCAN against r²SCAN+rVV10": {"on_each_member's_sign": {"agree": 4, "disagree": 0}, "on_each_pair's_order": {"agree": 5, "disagree": 0, "too_close_to_tell": 1}, "mean_difference": -123.0, "mean_absolute_difference_as_percent_of_the_mean_size": 13.9, "mean_absolute_difference_in_changes_between_members_as_percent_of_their_mean_size": 36.4}, "PBEsol against r²SCAN+rVV10": {"on_each_member's_sign": {"agree": 4, "disagree": 0}, "on_each_pair's_order": {"agree": 5, "disagree": 0, "too_close_to_tell": 1}, "mean_difference": -186.0, "mean_absolute_difference_as_percent_of_the_mean_size": 21.0, "mean_absolute_difference_in_changes_between_members_as_percent_of_their_mean_size": 27.8}, "LDA against r²SCAN+rVV10": {"on_each_member's_sign": {"agree": 4, "disagree": 0}, "on_each_pair's_order": {"agree": 3, "disagree": 0, "too_close_to_tell": 3}, "mean_difference": -92.3, "mean_absolute_difference_as_percent_of_the_mean_size": 10.4, "mean_absolute_difference_in_changes_between_members_as_percent_of_their_mean_size": 24.1}, "one-shot HSE06 against r²SCAN+rVV10": {"on_each_member's_sign": {"agree": 4, "disagree": 0}, "on_each_pair's_order": {"agree": 5, "disagree": 0, "too_close_to_tell": 1}, "mean_difference": -205.0, "mean_absolute_difference_as_percent_of_the_mean_size": 23.1, "mean_absolute_difference_in_changes_between_members_as_percent_of_their_mean_size": 58.9}, "HSE06 against r²SCAN+rVV10": {"on_each_member's_sign": {"agree": 4, "disagree": 0}, "on_each_pair's_order": {"agree": 5, "disagree": 0, "too_close_to_tell": 1}, "mean_difference": -206.0, "mean_absolute_difference_as_percent_of_the_mean_size": 23.2, "mean_absolute_difference_in_changes_between_members_as_percent_of_their_mean_size": 60.9}}}, {"quantity": "the film's gap, in eV", "methods_and_checks": ["Single points, in VASP unless another code is named, on r²SCAN+rVV10 structures that the learned potential PET-MAD searched, at 0 K with static nuclei. One-shot HSE06 is HSE06's energy and levels on r²SCAN+rVV10's orbitals, without self-consistency. The crystals' ionisation energies in HSE06, one-shot or self-consistent, against 9 from photoemission on oxides and GaN: 7% off on average (our mark is 10%), and 3 are too large in size; the changes between them are 71% off (mark 50%), and 24 of 27 go the right way. This missed our marks. A search with twice the effort, from another seed, found a lower form, by over 0.02 J/m², in 0 of 40 bare films that keep their phase. The largest gain was 0.00 J/m², or 0% of their mean surface energy. The records give the forms so found, but a film with no such start may have missed as much. One-shot gaps are wider than self-consistent ones by 10% in TiO2, 32% in CeO2, and within 5% of them in our other compounds that had both."], "members": [{"member": "monoclinic (P2₁/c), (-111)", "r²SCAN+rVV10": 4.82, "one-shot HSE06": 5.99, "HSE06": 5.86}, {"member": "monoclinic (P2₁/c), (111)", "note": "It has left its phase, as it was cut.", "r²SCAN+rVV10": 5.21, "one-shot HSE06": 6.47, "HSE06": 6.37}, {"member": "polar orthorhombic (Pca2₁), (111)", "note": "It has left its phase, as it was cut.", "r²SCAN+rVV10": 4.94, "one-shot HSE06": 6.16, "HSE06": 6.06}, {"member": "tetragonal (P4₂/nmc), (101)", "note": "It has left its phase, as it was cut.", "r²SCAN+rVV10": 5.21, "one-shot HSE06": 6.47, "HSE06": 6.37}], "agreement": {"margin": 0.05, "all methods": {"on_each_member's_sign": {"agree": 4, "disagree": 0}, "on_each_pair's_order": {"agree": 5, "disagree": 0, "too_close_to_tell": 1}}, "one-shot HSE06 against r²SCAN+rVV10": {"on_each_member's_sign": {"agree": 4, "disagree": 0}, "on_each_pair's_order": {"agree": 5, "disagree": 0, "too_close_to_tell": 1}, "mean_difference": 1.23, "mean_absolute_difference_as_percent_of_the_mean_size": 24.3, "mean_absolute_difference_in_changes_between_members_as_percent_of_their_mean_size": 21.5}, "HSE06 against r²SCAN+rVV10": {"on_each_member's_sign": {"agree": 4, "disagree": 0}, "on_each_pair's_order": {"agree": 5, "disagree": 0, "too_close_to_tell": 1}, "mean_difference": 1.12, "mean_absolute_difference_as_percent_of_the_mean_size": 22.2, "mean_absolute_difference_in_changes_between_members_as_percent_of_their_mean_size": 27.8}}}, {"quantity": "the mean strain of the free lattice, in per cent", "methods_and_checks": ["Single points, in VASP unless another code is named, on r²SCAN+rVV10 structures that the learned potential PET-MAD searched, at 0 K with static nuclei. One-shot HSE06 is HSE06's energy and levels on r²SCAN+rVV10's orbitals, without self-consistency. It hasn't been checked against measurements. A search with twice the effort, from another seed, found a lower form, by over 0.02 J/m², in 0 of 40 bare films that keep their phase. The largest gain was 0.00 J/m², or 0% of their mean surface energy. The records give the forms so found, but a film with no such start may have missed as much."], "members": [{"member": "monoclinic (P2₁/c), (-111)", "r²SCAN+rVV10": -2.79}, {"member": "monoclinic (P2₁/c), (111)", "note": "It has left its phase, as it was cut.", "r²SCAN+rVV10": -9.69}, {"member": "polar orthorhombic (Pca2₁), (111)", "note": "It has left its phase, as it was cut.", "r²SCAN+rVV10": -7.6}, {"member": "tetragonal (P4₂/nmc), (101)", "note": "It has left its phase, as it was cut.", "r²SCAN+rVV10": -5.99}]}]}